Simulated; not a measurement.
{"formula": "Mo2Rh3Pt3", "space_group": "P-6m2", "property": "plasma frequency and Fermi velocity", "method": {"name": "r²SCAN", "program": "The DFT code and BoltzTraP2 26.3.1", "known_error": "In our tests on 28 metals, its plasma frequencies missed the measured ones by 13% in the median and were mostly too high, most of all in the magnets Fe and FeSn, at 1.7 and 2.6 times the measured."}, "notes": ["BoltzTraP2 interpolated the bands from 363 irreducible k-points. The sums over the Fermi surface are at 300 K, without spin–orbit coupling. The plasma frequency is Drude's, unscreened. All electrons are taken to have one mean free path λ, which isn't calculated. Correlations that make electrons heavier are left out."], "structure": {"cell": {"a": 5.512, "c": 4.448}, "sites": [["Mo", "1a", 0, 0, 0], ["Mo", "1d", "1/3", "2/3", 0.5], ["Rh", "3j", 0.4966, 0.5034, 0], ["Pt", "3k", 0.8346, 0.1654, 0.5]], "relaxed_in": "r²SCAN", "starting_structure": "a calculated one from the Open Quantum Materials Database"}, "values": {"plasma_frequency_eV": 3.56, "rms_fermi_velocity_1e5_m_per_s": 2.39, "resistivity_times_mean_free_path_1e-16_ohm_m2": 11.2, "lowest_plasma_frequency_eV": 3.24, "highest_plasma_frequency_eV": 3.71, "resistivity_times_mean_free_path_along_best_axis_1e-16_ohm_m2": 11.0, "resistivity_times_mean_free_path_along_worst_axis_1e-16_ohm_m2": 11.5}, "ground_state": {"method": "r²SCAN", "program": "dft", "energy_above_hull_meV_per_atom": 61, "magnetic_order": "none"}, "notes_on_the_results": {"notes": ["The plasma frequency is 3.71 eV in the ab plane and 3.24 along c, with a root mean square of 3.56. On their own k-mesh, these sums have 1.24 states per eV and atom at the Fermi level.", "The resistivity times λ is 11.0 × 10⁻¹⁶ Ω m² in the ab plane and 11.5 along c, with a harmonic mean of 11.2."]}, "run_times": {"this_property": ["r²SCAN single point with band energies, 2 runs (8 atoms, 441 k-points): 24 s (bands at 72 k-points) and 34 s (bands at 152 k-points) on 4 vCPUs (Intel Xeon).", "r²SCAN single point with band energies, 3 runs (8 atoms, 441 k-points): from 22 s (bands at 320 k-points) to 29 s (bands at 363 k-points) on 16 vCPUs (Intel Xeon), summing to 74 s.", "BoltzTraP2, band interpolation and Boltzmann transport, 3 runs (8 atoms): from 5 s (9 bands, 72 irreducible k-points) to 7 s (10 bands, 363 irreducible k-points) on 4 vCPUs (AMD EPYC), summing to 18 s.", "Together these used 25 vCPU-minutes."]}}